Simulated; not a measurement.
{"formula": "Ca2BiF", "space_group": "P2_1/c", "property": "core-level binding energy in X-ray photoemission", "of": {"line": "Ca 2p3/2"}, "method": {"name": "HSE06 without the valence electrons' spin–orbit coupling, with a core electron taken out of one atom in a supercell of 32 atoms, and the valence electrons relaxed (ΔSCF)", "program": "dft", "known_error": "In our tests without moments, this calculation in HSE06 missed 25 measured lines of B to Ti by 0.45 eV on average, mostly on the low side."}, "notes": ["The hole leaves the supercell charged. The DFT code adds 0.28 eV for its periodic images, with the electrons' permittivity of 7.2 to 8.1 that it gives in r²SCAN.", "Counted from the valence band's top, an energy tells as much of that top as of the atom's charge, and a spectrum that is counted from the Fermi level would lie higher.", "If the valence band's top is mainly of the p states of Bi, spin–orbit coupling would raise it, and the energy with it, by tenths of an eV.", "The sites of Ca are numbered as the structure lists them, and a value without a site is the mean over its atoms.", "The energies are the calculation's own, with no measured line to set their scale. In the supercell, the DFT code's search for a lower state of the electrons was off. Satellites, vibrations and surfaces are left out.", "The remaining notes are on the crystal's structure and ground state.", "Without spin–orbit coupling, the gap in r²SCAN+rVV10 of a compound of Pb, Bi or Po can be far wider than the real one, as it is in PbTe and Bi₂Te₃.", "With spin–orbit coupling a gap in r²SCAN+rVV10 is usually too narrow, so it needn't be nearer the real one than the gap without."], "structure": {"cell": {"a": 9.001, "b": 6.67, "c": 7.064, "beta": 101.91}, "sites": [["Ca", "4e", 0.0428, 0.2398, 0.3807], ["Ca", "4e", 0.3574, 0.5064, 0.2185], ["Bi", "4e", 0.2821, 0.5113, 0.688], ["F", "4e", 0.0993, 0.0449, 0.6561]], "relaxed_in": "r²SCAN+rVV10", "starting_structure": "a calculated one from the Alexandria database"}, "values": {"binding_energy_from_the_valence_band_top_eV": 345.71, "binding_energy_from_the_valence_band_top_by_site_eV": {"Ca1": 345.74, "Ca2": 345.69}, "counted_from": "the valence band's top"}, "ground_state": {"method": "r²SCAN+rVV10", "program": "dft", "energy_above_hull_meV_per_atom": 18, "magnetic_order": "none"}, "notes_on_the_results": {"notes": ["The same calculation in plain r²SCAN gives a mean of 348.24 eV. Part of that difference is the core's own, and alike in all of the element's crystals."]}, "run_times": {"this_property": ["HSE06 single point (16 atoms, 24 k-points): 46 s on 16 vCPUs (Intel Xeon).", "r²SCAN DFPT permittivity and Born charges with their ground state (16 atoms, 48 k-points, 384-point k-mesh for the density and further k-points of its own for the field's response): 6.7 min on 16 vCPUs (Intel Xeon).", "pydefect, image-charge correction: 2 s on 4 vCPUs (AMD EPYC).", "HSE06 ΔSCF core-level binding energy from a ground state and a spin-polarised core-hole run, 2 runs (32 atoms, 12 k-points): 21 to 34 min each on 32 vCPUs (Intel Xeon).", "r²SCAN+rVV10 single point (16 atoms, 24 k-points): 20 s on 4 vCPUs (Intel Xeon).", "r²SCAN single point (16 atoms, 24 k-points): 22 s on 4 vCPUs (Intel Xeon).", "r²SCAN ΔSCF core-level binding energy from a ground state and a spin-polarised core-hole run, 2 runs (32 atoms, 12 k-points): 1.7 to 3.0 min each on 16 vCPUs (Intel Xeon).", "Together these used 32 vCPU-hours."]}}